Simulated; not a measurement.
{"formula": "MoGaAl4", "space_group": "P6_322", "property": "plasma frequency and Fermi velocity", "method": {"name": "r²SCAN", "program": "The DFT code and BoltzTraP2 26.3.1", "known_error": "In our tests on 28 metals, its plasma frequencies missed the measured ones by 13% in the median and were mostly too high, most of all in the magnets Fe and FeSn, at 1.7 and 2.6 times the measured."}, "notes": ["BoltzTraP2 interpolated the bands from 120 irreducible k-points. The sums over the Fermi surface are at 300 K, without spin–orbit coupling. The plasma frequency is Drude's, unscreened. All electrons are taken to have one mean free path λ, which isn't calculated. Correlations that make electrons heavier are left out."], "structure": {"cell": {"a": 4.895, "c": 8.751}, "sites": [["Mo", "2c", "1/3", "2/3", 0.25], ["Ga", "2d", "1/3", "2/3", 0.75], ["Al", "2b", 0, 0, 0.25], ["Al", "6g", 0.6623, 0, 0]], "relaxed_in": "r²SCAN", "starting_structure": "a calculated one, made by putting other elements into a structure from the Materials Project or the Crystallography Open Database and relaxing it with the learned potential PET-OMat"}, "values": {"plasma_frequency_eV": 3.77, "rms_fermi_velocity_1e5_m_per_s": 7.47, "resistivity_times_mean_free_path_1e-16_ohm_m2": 26.4, "lowest_plasma_frequency_eV": 3.62, "highest_plasma_frequency_eV": 3.84, "resistivity_times_mean_free_path_along_best_axis_1e-16_ohm_m2": 24.8, "resistivity_times_mean_free_path_along_worst_axis_1e-16_ohm_m2": 30.1}, "ground_state": {"method": "r²SCAN", "program": "dft", "energy_above_hull_meV_per_atom": 31, "magnetic_order": "none"}, "notes_on_the_results": {"notes": ["The plasma frequency is 3.84 eV in the ab plane and 3.62 along c, with a root mean square of 3.77. On their own k-mesh, these sums have 0.15 states per eV and atom at the Fermi level.", "The resistivity times λ is 24.8 × 10⁻¹⁶ Ω m² in the ab plane and 30.1 along c, with a harmonic mean of 26.4."]}, "run_times": {"this_property": ["r²SCAN single point with band energies (12 atoms, 320 k-points, bands at 56 k-points): 17 s on 4 vCPUs (AMD EPYC).", "r²SCAN single point with band energies, 2 runs (12 atoms, 320 k-points): 7 s (bands at 120 k-points) and 14 s (bands at 320 k-points) on 16 vCPUs (AMD EPYC).", "BoltzTraP2, band interpolation and Boltzmann transport, 2 runs (12 atoms): 5 s (5 bands, 120 irreducible k-points) and 6 s (4 bands, 56 irreducible k-points) on 4 vCPUs (AMD EPYC).", "Together these used 7.5 vCPU-minutes."]}}